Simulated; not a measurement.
{"formula": "Au3InGaSb", "space_group": "P2_1/m", "property": "Mössbauer parameters", "of": {"nucleus": "121Sb"}, "method": {"name": "r²SCAN", "program": "dft", "known_error": "In our tests its isomer shifts missed 16 measured ones by 0.5 mm/s on average, and its quadrupole couplings missed 83 measured ones of various elements, three of them Sb's, by 10% in the median."}, "notes": ["The parameters are for atoms at rest. Velocities are for the γ ray of 37.13 keV. The coupling is eQVzz, for the ground level's tabulated quadrupole moment Q of −543 mb (Stone, IAEA, INDC(NDS)-0833, 2021).", "The isomer shift is against InSb, from the density at the nucleus by a straight line that is fitted to the measured shifts of 16 sites. In our tests that line put InSb itself at +0.47 mm/s, and not at zero. How well it ranks similar crystals hasn't been tested.", "Spin–orbit coupling is left out, which can move the gradients at and beside Au, In and Sb. In our tests it moved some heavy elements' by next to nothing, and Bi's in Bi₂Se₃ by over half."], "caution": "Some of these results are doubtful; see the notes after them.", "values": {"sites": {"Sb": {"isomer_shift_mm_per_s": -2.94, "quadrupole_coupling_mm_per_s": -1.49, "Vzz_1e21_V_per_m2": 3.4, "asymmetry": 0.18, "Vzz_axis": "at 66° to its shortest bond (to Au)"}}}, "structure": {"cell": {"a": 7.828, "b": 3.892, "c": 8.144, "beta": 94.62}, "sites": [["Au", "2e", 0.1006, 0.25, 0.2071], ["Au", "2e", 0.3824, 0.25, 0.9306], ["Au", "2e", 0.7361, 0.25, 0.5519], ["In", "2e", 0.4714, 0.25, 0.297], ["Ga", "2e", 0.8287, 0.25, 0.9965], ["Sb", "2e", 0.1368, 0.25, 0.6634]], "relaxed_in": "r²SCAN", "starting_structure": "a calculated one from the Alexandria database"}, "ground_state": {"method": "r²SCAN", "program": "dft", "energy_above_hull_meV_per_atom": 57, "magnetic_order": "none"}, "notes_on_the_results": {"notes": ["At Sb, a coarser mesh of k-points changes the quadrupole coupling by 0.15 mm/s.", "By Löwdin's projections, Sb's valence shell holds 1.83 s and 3.29 p electrons, of which the p orbital along the axis of Vzz holds 1.10 electrons, and the two across it 1.10 each on average. These counts move charge from anions to cations, so they compare only between sites with like neighbours, and to about 0.03 electron. In our tests an imbalance of under 0.2 electron followed the gradient poorly. In a few test crystals an s electron was worth about −19 mm/s of shift, and a p electron +1."]}, "run_times": {"this_property": ["r²SCAN single point with electric field gradients, 2 runs (12 atoms): 14 s (378 k-points) and 52 s (784 k-points) on 16 vCPUs.", "r²SCAN single point (12 atoms, 378 k-points): 18 s on 16 vCPUs (AMD EPYC).", "Together these used 22 vCPU-minutes."]}}